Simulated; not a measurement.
{"formula": "NaLiCoBr4", "space_group": "I-4", "property": "magnetic ground state among collinear orders", "method": {"name": "r²SCAN+U+rVV10 (U = 2.3 eV on Co)", "program": "dft", "known_error": "On oxides and halides with a U in our tests, it told rightly whether a magnet has a net moment or is an antiferromagnet in 158 of 184, missed measured ordered moments by 0.3 μB on average, and gave an order to 10 of 11 that really have none. Its competing phases and elements may have used any of our builds. Put on one zero, their energies agreed within 0.13 meV per atom in nine of ten, but about one magnetic run in fifty ended in another state."}, "notes": ["The moments are spins alone, and a site's is that within a sphere whose radius is about 0.4 of its atom's shortest bond.", "In our tests on five chlorides and bromides, the gap in r²SCAN with a U was up to 1.5 eV too narrow."], "caution": "Some of these results are doubtful; see the notes after them.", "structure": {"cell": {"a": 6.711, "c": 8.945}, "sites": [["Na", "2a", 0, 0, 0], ["Li", "2b", 0, 0, 0.5], ["Co", "2c", 0, 0.5, 0.25], ["Br", "8g", 0.212, 0.2487, 0.3637]], "relaxed_in": "r²SCAN+U+rVV10 (U = 2.3 eV on Co)", "starting_structure": "a calculated one from the Alexandria database"}, "values": {"magnetic_order": "ferromagnetic", "kind_of_order_is_decided_in_this_method": false, "net_moment_μB_per_formula_unit": 3.0, "magnetisation_T": 0.17, "site_moments_μB": {"Co": 2.61, "Br": 0.04}, "list_of_orders": [{"order": "spins opposed in half of the Co–Co pairs at 6.52 Å and all at 6.71 Å", "energy_meV_per_magnetic_atom": -0.2}, {"order": "spins opposed in half of the Co–Co pairs at 6.52 Å and half at 6.71 Å", "energy_meV_per_magnetic_atom": -0.1}, {"order": "parallel spins", "energy_meV_per_magnetic_atom": 0}, {"order": "spins opposed in all of the Co–Co pairs at 6.52 Å and none at 6.71 Å", "energy_meV_per_magnetic_atom": 0.1}]}, "ground_state": {"method": "r²SCAN+U+rVV10", "program": "dft", "energy_above_hull_meV_per_atom": 65}, "notes_on_the_results": {"notes": ["By their coarse meshes of k-points, the list's energies can be several meV off.", "The lowest orders that were compared lie within 1 meV per magnetic atom of each other, so in this method the crystal would order only below about 10 K, if at all, unless other pairs of spins couple more strongly.", "The magnetic order is undecided, since the lowest states are too close to rank with confidence. One of them has opposed spins and no net moment, and the values are for another.", "No state is clearly lower than this one, of those found from eight collinear starts. The list's distances and energies, per Co, are from rougher runs with fewer k-points, on the structure relaxed from parallel spins. With the full k-points, and relaxed only where that promised a gain, the best other state lies 0.2 meV per Co lower. That is so slight that parallel spins are shown by convention. The gap depends on the order: in r²SCAN+U+rVV10 and on the same k-points, another state, with opposed spins and no net moment, has a gap that is 0.09 eV wider. The list leaves out the state without moments, which lies at +3252.", "The electrons with a U may settle in several states, and this is the lowest that a search found in this cell."]}}